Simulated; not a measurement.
{"fragment": "SiH2Cl2", "formula": "SiH2Cl2", "covered_by": "CH3*, 14 in the cell, or 10.3 a nm²", "face": "C54-TiSi₂(111)", "about": "Part of a network of reactions for the thermal atomic layer deposition of TiSi2 on itself. The slab was cut from the crystal at rev-vdW-DF2's lattice (a = 4.805, b = 8.267, c = 8.541 Å), and is 6.9 Å thick, with its lowest 42% of atoms held and Si outermost. In rev-vdW-DF2 it had the lowest surface energy of 26 endings of 9 low-index faces that aren't polar, each in its smallest cell, at chemical potentials midway between those of the film's equilibria with its two neighbouring solids. In rev-vdW-DF2's tests of this slab with Cl, CO and an adatom, a finer k-mesh than the energies' moved an energy of adsorption by up to 0.01 eV (1.1%), a wider cell (where the site was the same) by 0.006 eV (0.5%), and more held layers by 0.04 eV (3.5%), where the percentages are of those energies' mean size. The film is taken to be this form of the crystal, though it may grow in another, or be amorphous.", "method": "Plane-wave PAW DFT in our DFT code. rev-vdW-DF2 made the structures and vibrations, from starts that learned potentials proposed, and r²SCAN+rVV10, optB88-vdW and RPBE are single points on those structures. optB88-vdW is close kin to rev-vdW-DF2, so their agreement shows little. RPBE has no dispersion, so it binds large fragments too weakly, to the slab and to each other. A star marks what is adsorbed. Energies are electronic, with no zero-point energy unless they say so. PET-MAD ran with D3 dispersion. The slab is Ti24Si48, with its lowest 30 atoms held, in a cell of 1.36 nm² by 27.5 Å, with a dipole correction. Its k-mesh is 2×2 shifted for structures and 3×3 for energies, which are extrapolated from a Gaussian smearing of 0.2 eV. Each energy had a search for lower electronic states. rev-vdW-DF2's also tested for a magnet, and the other methods have spin only where it found one. In a bond or a structure the slab's atoms are marked (s) and the layer's (l), and z is from the slab's highest atom under the layer alone. Atoms count as bonded within 1.22 times the sum of their covalent radii plus 0.1 Å, and hollows of different stacking aren't told apart. Wavenumbers are with the slab held still, so by the reduced mass the stretch of a bond to one of its atoms is too low, by up to about half where that atom is much the lighter. The layer is held still too, so the stretch of a heavy atom's bond to one of its light atoms can be several times too low. The layer's copies are spectators, and whatever the equation names is added to them. Every structure has that same count, which stay whole on the slab but are arranged anew, and its energy is taken against the layer alone, as its own search arranged it, which needn't be the lowest way. What is added can squeeze the spectators into the rest of a small cell, which can cost more than on a wide face at this coverage. Only a metal atom that is added, bare or in a complex, may bond to spectators, and not if one of its ligands is their like. Any other bond to one counts as another species, and so as another step. Whether such a layer would form, or last at a process's temperature, isn't tested here.", "the_layer_alone_in_rev-vdW-DF2": {"copies_by_their_bonds": {"C to 1 Si": 9, "C to 1 Si and 1 Ti; H to 1 Ti": 3, "C to 1 Si and 1 Ti": 1, "C to 1 Si and 2 Ti; H to 1 Ti (×2)": 1}, "it_rebuilds_the_face": "It moves atoms of the slab by up to about 1.6 Å."}, "known_errors": ["Against 9 binding energies of H, O and small molecules on Ru, Rh and Ir, derived from measurements, the mean absolute error was 0.33 eV (29% of the mean size) in rev-vdW-DF2, 0.49 (43%) in r²SCAN+rVV10, 0.33 (29%) in optB88-vdW and 0.29 (25%) in RPBE. In rev-vdW-DF2, all of them were too strong. RPBE's error is mostly that of NH₃ and two alkanes, which it binds too weakly or not at all. In rev-vdW-DF2, 7 differences between them of over 0.2 eV (0.61 on average) were 25% off, and 100% had the right sign. So rev-vdW-DF2 missed our pass mark (0.2 eV and 25%, with differences under 50% off and 85% right in sign). Trends between faces are barely tested. No measured case had a halogen, a precursor or a large ligand, or was on Mo or a compound.", "That check is of clean faces. Among spectators only two values were checked, water's binding among O on Ru and CO's barrier to burning among O on Rh (with 0.44 of a layer, against the measured 0.5), and the mean absolute error was 0.18 eV (20% of the mean size) in rev-vdW-DF2, 0.33 (37%) in r²SCAN+rVV10, 0.18 (21%) in optB88-vdW and 0.27 (30%) in RPBE. These are too few for a pass.", "A lower arrangement may exist. A fragment that is no step's reactant has seldom had such a start.", "Of 161 random states and tops on covered faces, a search twice as long from another seed found one lower by over 0.1 eV for 29 (18%), by 1.12 eV at most, and only a higher one for 25. It found one for 1 of the 2 that had none.", "In 14 random cases with no spin in the narrower cells, VASP's r²SCAN+rVV10 gave the saddles' heights over their two ends within 0.008 eV of this program's on average (1.0% of their mean size), and 0.04 eV at worst."], "search": "The learned potential PET-MAD relaxed 112 starts, and then 64 changes to the lowest. The starts brought the free molecule down onto the layer or into a hole in it, or took its poses from the clean face, so a lower form may lie behind a barrier. Some were set aside, as two spectators came within bonding distance (45 starts); one of the slab's atoms left its site (12 starts). Another learned potential relaxed the lowest again. DFT relaxed 6 of the proposed structures.", "reaction": "SiH2Cl2(g) → SiH2Cl2*", "its_energy_eV": {"covered": {"rev-vdW-DF2": -0.27, "r²SCAN+rVV10": -0.29, "optB88-vdW": -0.37, "RPBE": 0.16, "range": "0.53 eV, 194% of their mean size (0.10 eV without RPBE)", "signs": "differ, but only by RPBE's"}, "clean": {"rev-vdW-DF2": -0.46, "r²SCAN+rVV10": -0.47, "optB88-vdW": -0.42, "RPBE": 0.35}}, "rise_from_the_clean_face_eV": {"rev-vdW-DF2": 0.19, "r²SCAN+rVV10": 0.18, "optB88-vdW": 0.04, "RPBE": -0.19, "range": "0.38 eV, 253% of their mean size (0.15 eV without RPBE)", "signs": "differ, but only by RPBE's"}, "in_rev-vdW-DF2": {"bonded": "it lies clear of the slab", "bonded_on_the_clean_face": "Si to 2 Si and 1 Ti; H to 1 Si and 1 Ti", "bonds_to_the_slab_Å": "none, and the nearest contact is 4.79 Å", "own_bonds_Å": {"Cl1–Si2": 2.06, "Si2–H3": 1.48, "Si2–H4": 1.48, "Si2–Cl5": 2.05}, "bader_charge_e": -0.01, "bader_charges_e": {"Cl1": -0.74, "Si2": 2.75, "H3": -0.63, "H4": -0.64, "Cl5": -0.74}, "work_function_eV": {"the_layer_alone": 3.66, "with_it": 3.92}, "wavenumbers_cm-1": "15 18 34 39 43 86 180 498 557 592 697 835 911 2191 2215", "to_the_nearest_spectators_Å": ["H4–H(l) 2.78", "Cl1–H(l) 3.02", "Cl1–H(l) 3.04"], "structure_Å": "Cl1 0.00 0.00 4.79; Si2 -0.26 2.02 4.51; H3 -1.52 2.24 3.77; H4 0.94 2.54 3.80; Cl5 -0.39 2.97 6.32; H(l) 2.66 1.92 1.71; H(l) 2.01 -0.33 2.57; H(l) -1.82 -0.71 2.47"}, "notes": ["SiH2Cl2* is bound differently on the clean face (Si to 2 Si and 1 Ti; H to 1 Si and 1 Ti), so the two faces' values are of unlike states."], "doubts": ["Some of these results are doubtful; see the notes after them."], "notes_on_the_results": {"doubts": ["SiH2Cl2*, with the layer, moves an atom of the slab by about 2.08 Å, so it doesn't simply lie on the face as that was cut.", "In rev-vdW-DF2 1 of 6 starts of SiH2Cl2* didn't stay as they were. The lowest of those moved an atom of the surface by 2.4 Å, 0.28 eV below the given state, which may be short-lived.", "In rev-vdW-DF2 2 of 5 starts of SiH2Cl2* on the clean face didn't stay as they were. The lowest of those became SiHCl2* + H*, 0.19 eV below the given state, which may be short-lived."]}, "run_times": ["a search for a fragment's layers with the learned potential PET-MAD (168 atoms): 6,295 s on 16 vCPUs (AMD EPYC).", "anneals by molecular dynamics, and relaxations with a learned potential, and not DFT (128 atoms): 128 s on one shared H100.", "relaxations with a learned potential, and not DFT, 2 runs (128 to 133 atoms): 2 s each on one shared H100.", "rev-vdW-DF2 relaxation of a slab in our DFT code, 11 runs (128 to 133 atoms): 101 to 876 s each on 16 vCPUs (AMD EPYC, Intel Xeon).", "rev-vdW-DF2 single point on a slab in our DFT code, with a search for lower electronic states, 6 runs (128 to 133 atoms): 27 to 920 s each on 16 vCPUs (AMD EPYC, Intel Xeon).", "a search for a fragment's poses with the learned potential PET-MAD (77 atoms): 497 s on 16 vCPUs (AMD EPYC).", "a search for a fragment's poses among spectators with the learned potential PET-MAD (133 atoms): 1,878 s on 16 vCPUs (Intel Xeon).", "r²SCAN+rVV10 single point on a slab in our DFT code, with a search for lower electronic states, 3 runs (128 to 133 atoms): 185 to 388 s each on 16 vCPUs (Intel Xeon).", "optB88-vdW single point on a slab in our DFT code, with a search for lower electronic states, 3 runs (128 to 133 atoms): 56 to 187 s each on 16 vCPUs (AMD EPYC, Intel Xeon).", "RPBE single point on a slab in our DFT code, with a search for lower electronic states, 3 runs (128 to 133 atoms): 37 to 42 s each on 16 vCPUs (AMD EPYC).", "rev-vdW-DF2 force constants of an adsorbate by finite differences in our DFT code (133 atoms): 745 s on 16 vCPUs (Intel Xeon)."]}